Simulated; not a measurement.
{"formula": "YOF", "space_group": "R-3m", "property": "a dopant's or impurity's charge states, levels and formation energy", "of": {"defect": "La on Y's site"}, "series": ["Guests on Y's site in YOF (R-3m)", "La on Y's site in different crystals"], "results": {"r²SCAN": {"method": {"name": "r²SCAN supercell at one k-point, searched from several starting structures in PBEsol, corrected for its size, and set against HSE06's band edges, with the energies of the states that are stable or nearly so from a larger supercell of 132 atoms", "program": "VASP 6.6.1 for the supercells and the alignment of the band edges, and our DFT code for the host's permittivities, gap in HSE06 and competing phases, with our own scripts for the search, the relaxations and the size correction", "known_error": "As it's run here, against 16 measured levels of s and p elements on a site (12 in Si or Ge), this method was 0.09 eV off on average, or 7% of the gap (34% at worst), where guessing mid-gap is 31% off. That passed our mark. It gave no value for 2 more. The tests of the method as it's run here weren't blind: the calculation, and our rules for which values count, were refined after results on those cases had been seen, though nothing was fitted to them. Localised holes have come out as much as 0.8 eV too deep, which for Zn in Ga₂O₃ was 108% of the measured depth. Formation energies were checked only for 8 interstitial 3d metals in Si, and were 0.43 eV (16%) from measured ones on average, and mostly too low.", "formation_energies": "They are VASP's, all raised by 0.06 eV, which is our DFT code's difference from it on single points at a charge of 0, each with its own elements. That is because VASP's PAW files here are lighter."}, "values": {"host_band_gap_in_HSE06_eV": 6.64, "stable_charges": null, "transition_levels": [{"charges": "+2/+1", "above_valence_band_eV": null, "below_conduction_band_eV": null}, {"charges": "+1/0", "above_valence_band_eV": null, "below_conduction_band_eV": null}, {"charges": "0/-1", "above_valence_band_eV": 6.08, "below_conduction_band_eV": 0.56}], "formation_energy_with_fermi_level_at_valence_band_top_eV": {"+2": null, "+1": null, "0": 0.34, "-1": 6.42}, "formation_energy_with_fermi_level_in_mid_gap_eV": 0.34, "growth_for_these_energies": {"favours_the_defect": "most", "chemical_potentials_from_elements_at_0_K_eV": {"La": 0.0, "Y": -0.19}, "in_equilibrium_with": ["solid LaOF from the Materials Project"]}, "unpaired_electrons": {"+2": 0, "+1": 1, "0": 0, "-1": 1}}, "bader_charges": {"method": "Bader's partition of r²SCAN's density in our DFT code, on VASP's structures and spins, in units of e. They are usually much smaller than formal charges.", "doubt": "For this defect, or for many in silicon, our DFT code warned of the partition, or left some electrons in basins without a nucleus. So all these charges may be far off.", "by_the_cell's_charge": {"+3": {"guest": 2.24, "atom_that_it_replaces": 2.29, "nearest_neighbours": [{"element": "O", "count": 4, "mean_charge": -0.94, "in_the_perfect_crystal": -1.44}, {"element": "F", "count": 4, "mean_charge": -0.83, "in_the_perfect_crystal": -0.85}]}, "0": {"guest": 2.2, "atom_that_it_replaces": 2.29, "nearest_neighbours": [{"element": "O", "count": 4, "mean_charge": -1.42, "in_the_perfect_crystal": -1.44}, {"element": "F", "count": 4, "mean_charge": -0.84, "in_the_perfect_crystal": -0.85}]}, "−1": {"guest": 1.94, "atom_that_it_replaces": 2.29, "nearest_neighbours": [{"element": "O", "count": 4, "mean_charge": -1.44, "in_the_perfect_crystal": -1.44}, {"element": "F", "count": 4, "mean_charge": -0.85, "in_the_perfect_crystal": -0.85}]}, "−2": {"guest": 1.65, "atom_that_it_replaces": 2.29, "nearest_neighbours": [{"element": "O", "count": 4, "mean_charge": -1.44, "in_the_perfect_crystal": -1.44}, {"element": "F", "count": 4, "mean_charge": -0.85, "in_the_perfect_crystal": -0.85}]}}}, "second_code": {"method": "Our DFT code repeated the stable states in r²SCAN as single points on VASP's structures and spins, with its own PAW files and its own energies of the elements. It then searched each for a lower electronic state, with the spin free and the atoms held. The structures, the band edges, any change in a larger supercell and any hydrogen-like estimate are taken from the first calculation, so those aren't checked. For a localised carrier only the closed shell at its structure was repeated, since its energy is taken from that.", "levels_above_valence_band": {"(0/−1)": {"VASP_eV": 6.08, "dft_eV": 6.06, "difference_as_percent_of_the_gap": -0.3}}, "formation_energy_from_the_elements_in_mid_gap": {"VASP_eV": 0.47, "dft_eV": 0.53, "difference_as_percent": 12.5}, "search_by_charge": {"+3": "It found no state more than 0.05 eV lower.", "0": "It found no state more than 0.05 eV lower.", "−1": "It found no state more than 0.05 eV lower.", "−2": "It found no state more than 0.05 eV lower."}}}, "HSE06": {"method": {"name": "HSE06 supercell at one k-point, with the atoms relaxed from where r²SCAN left them after a search in PBEsol, and corrected for its size, with r²SCAN's changes of energy in a larger supercell of 132 atoms", "program": "Our DFT code, after the semilocal runs in VASP 6.6.1, with our own scripts for the search, the relaxations and the size correction", "known_error": "As it's run here, against 18 measured levels of s and p elements on a site (13 in Si or Ge), this method was 0.08 eV off on average, or 9% of the gap (36% at worst), and mostly too high, where guessing mid-gap is 32% off. That passed our mark. The tests of the method as it's run here weren't blind: the calculation, and our rules for which values count, were refined after results on those cases had been seen, though nothing was fitted to them. It usually binds a localised hole less deeply than the study in r²SCAN does."}, "values": {"host_band_gap_eV": 6.64, "stable_charges": null, "transition_levels": [{"charges": "0/-1", "above_valence_band_eV": 6.15, "below_conduction_band_eV": 0.49}, {"charges": "-1/-2", "above_valence_band_eV": null, "below_conduction_band_eV": null}]}}, "DD-RSH-CAM": {"method": {"name": "DD-RSH-CAM supercell at one k-point, with the atoms relaxed from where r²SCAN left them after a search in PBEsol, and corrected for its size, with r²SCAN's changes of energy in a larger supercell of 132 atoms", "program": "Our DFT code, after the semilocal runs in VASP 6.6.1, with our own scripts for the search, the relaxations and the size correction", "known_error": "As it's run here, against 16 measured levels of s and p elements on a site (13 in Si or Ge), this method was 0.10 eV off on average, or 10% of the gap (42% at worst), and mostly too high, where guessing mid-gap is 31% off. That passed our mark. It gave no value for 2 more. The tests of the method as it's run here weren't blind: the calculation, and our rules for which values count, were refined after results on those cases had been seen, though nothing was fitted to them. Localised holes have come out over 1 eV too deep, which for Li in MgO is over 150% of the measured depth."}, "values": {"host_band_gap_eV": 8.52, "stable_charges": null, "transition_levels": [{"charges": "0/-1", "above_valence_band_eV": 7.42, "below_conduction_band_eV": 1.1}, {"charges": "-1/-2", "above_valence_band_eV": null, "below_conduction_band_eV": null}]}}}, "agreement": "This defect has no settled list of stable charges in r²SCAN, HSE06 or DD-RSH-CAM, so the functionals aren't compared on those, or on whether it has donor or acceptor levels. The one level that can be compared is (0/−1): r²SCAN, HSE06 and DD-RSH-CAM put it 92%, 93% and 87% of the way up their gaps, and differ by 6% of the gap. Levels that aren't settled in r²SCAN, HSE06 and DD-RSH-CAM are left out of this comparison, and may differ more. These results aren't independent: the hybrids start from r²SCAN's structures and spins, or from each other's, and try no other charge, and r²SCAN takes HSE06's band edges.", "formation_energy_from_the_elements_in_mid_gap": {"about": "The guest comes from its element at 0 K, and any atom that it replaces returns to its own, so no compound limits their chemical potentials. The Fermi level is in the middle of HSE06's gap, and each method has its own lowest charge there. The elements have r²SCAN's structures and magnetic orders in each method, but for weak moments and moves worth under 0.05 eV, and any change that r²SCAN found in a larger supercell is added in each. Unless it's noted otherwise, the r²SCAN and rev-vdW-DF2 values are VASP's, shifted by our DFT code's difference from it on single points in r²SCAN. The HSE06 value comes from the same code and supercells as its levels, with no dispersion forces. The rev-vdW-DF2 value comes from single points in VASP on r²SCAN's structures and spins, at each charge within 0.5 eV of the lowest in r²SCAN. HSE06's and rev-vdW-DF2's formation energies haven't been checked against measurements. HSE06's value rests on elemental La and Y, and a hybrid is poorly suited to a metal with partly filled d bands.", "r²SCAN": {"program": "VASP, shifted towards our DFT code", "charge": 0, "energy_eV": 0.53}, "HSE06": {"program": "our DFT code", "charge": 0, "energy_eV": 0.5, "by_charge_with_fermi_level_at_valence_band_top_eV": {"0": 0.5, "−1": 6.65}}, "rev-vdW-DF2": {"program": "VASP, shifted towards our DFT code", "charge": 0, "energy_eV": 0.54}, "agreement": {"on_the_sign": "they agree", "spread_eV": 0.04, "spread_as_percent_of_the_mean_size": 8}}, "explaining_quantities": {"about": "These are for the first supercell, and the charges that came out stable, except those whose energy is only an estimate. Each functional relaxes from the last one's structure, and stops once it's predicted to gain under 8 meV more (16 in r²SCAN, after its first step), so distances may be a few hundredths of an Å off its own minimum, or still the last one's. One k-point can split bonds that should be equal, by as much as 6% for a soft centre in a narrow gap, and so a splitting of that size doesn't show a real distortion. A guest's move off its site may be false too. Orbitals are Kohn–Sham ones at the supercell's one k-point, which misses the band edges, and count from that functional's own valence-band top with no correction for the cell's charge, so they aren't transition levels. The nearest atoms needn't all be bonded.", "host_band_edges_on_r²SCAN's_structure_with_the_mean_potentials_aligned": {"r²SCAN": {"valence_band_top_eV": 0.0, "conduction_band_bottom_eV": 5.5}, "HSE06": {"valence_band_top_eV": -0.74, "conduction_band_bottom_eV": 5.89}}, "host_static_permittivity_in_r²SCAN_principal_values": [11.8, 12.6, 12.6], "r²SCAN": {"moments_and_shares": "within VASP's atomic spheres", "nearest_atoms_of_the_replaced_atom_Å": {"O": [2.26, 2.26, 2.26, 2.27], "F": [2.42, 2.43, 2.43, 2.43]}, "by_charge": {"+3": {"is_settled": false, "nearest_atoms_Å": {"O": [2.31, 2.33, 2.41, 2.43], "F": [2.32, 2.32, 2.47, 2.48]}, "guest_off_its_site_Å": 0.44, "largest_move_of_a_host_atom_Å": 0.7, "the_cell's_moment_μB": 1, "moment_on_the_guest_μB": -0.01, "highest_filled_orbital": {"eV": -0.04, "percent_on_the_guest": 0}, "lowest_empty_orbital": {"eV": 0.21, "percent_on_the_guest": 0}}, "+1": {"is_settled": false, "nearest_atoms_Å": {"O": [2.32, 2.35, 2.37, 2.46], "F": [2.48, 2.49, 2.51, 2.51]}, "guest_off_its_site_Å": 0.04, "largest_move_of_a_host_atom_Å": 0.24, "percent_of_the_trapped_carrier_on_the_guest": 2}, "0": {"is_settled": false, "no_atom_moved_in_this_functional": true, "nearest_atoms_Å": {"O": [2.36, 2.36, 2.36, 2.38], "F": [2.47, 2.49, 2.5, 2.5]}, "guest_off_its_site_Å": 0.05, "largest_move_of_a_host_atom_Å": 0.1, "the_cell's_moment_μB": 0, "highest_filled_orbital": {"eV": 0.01, "percent_on_the_guest": 1}, "lowest_empty_orbital": {"eV": 5.54, "percent_on_the_guest": 7}}, "-1": {"is_settled": false, "nearest_atoms_Å": {"O": [2.36, 2.37, 2.38, 2.42], "F": [2.5, 2.52, 2.54, 2.55]}, "guest_off_its_site_Å": 0.07, "largest_move_of_a_host_atom_Å": 0.16, "the_cell's_moment_μB": 1, "moment_on_the_guest_μB": 0.09, "highest_filled_orbital": {"eV": 4.48, "percent_on_the_guest": 14}, "lowest_empty_orbital": {"eV": 5.37, "percent_on_the_guest": 10}}, "-2": {"is_settled": false, "nearest_atoms_Å": {"O": [2.36, 2.37, 2.39, 2.45], "F": [2.5, 2.54, 2.57, 2.57]}, "guest_off_its_site_Å": 0.12, "largest_move_of_a_host_atom_Å": 0.2, "the_cell's_moment_μB": 0, "highest_filled_orbital": {"eV": 4.57, "percent_on_the_guest": 12}, "lowest_empty_orbital": {"eV": 5.68, "percent_on_the_guest": 5}}}}, "HSE06": {"moments_and_shares": "Hirshfeld's and Voronoi's, in our DFT code", "nearest_atoms_of_the_replaced_atom_Å": {"O": [2.26, 2.26, 2.26, 2.26], "F": [2.43, 2.43, 2.43, 2.43]}, "by_charge": {"+3": {"is_settled": false, "nearest_atoms_Å": {"F": [2.3, 2.32, 2.46, 2.47], "O": [2.3, 2.32, 2.42, 2.42]}, "guest_off_its_site_Å": 0.47, "largest_move_of_a_host_atom_Å": 0.75, "the_cell's_moment_μB": 1, "moment_on_the_guest_μB": 0.0, "highest_filled_orbital": {"eV": -0.04, "percent_on_the_guest": 0}, "lowest_empty_orbital": {"eV": 2.08, "percent_on_the_guest": 0}}, "+2": {"is_settled": false, "nearest_atoms_Å": {"O": [2.33, 2.34, 2.34, 2.35], "F": [2.35, 2.35, 2.48, 2.48]}, "guest_off_its_site_Å": 0.38, "largest_move_of_a_host_atom_Å": 0.69, "the_cell's_moment_μB": 0, "highest_filled_orbital": {"eV": 0.07, "percent_on_the_guest": 1}, "lowest_empty_orbital": {"eV": 5.89, "percent_on_the_guest": 1}}, "0": {"is_settled": false, "no_atom_moved_in_this_functional": true, "nearest_atoms_Å": {"O": [2.36, 2.36, 2.36, 2.37], "F": [2.48, 2.49, 2.5, 2.5]}, "guest_off_its_site_Å": 0.05, "largest_move_of_a_host_atom_Å": 0.1, "the_cell's_moment_μB": 0, "highest_filled_orbital": {"eV": 0.0, "percent_on_the_guest": 1}, "lowest_empty_orbital": {"eV": 6.67, "percent_on_the_guest": 4}}, "-1": {"is_settled": false, "nearest_atoms_Å": {"O": [2.36, 2.36, 2.38, 2.41], "F": [2.5, 2.51, 2.53, 2.53]}, "guest_off_its_site_Å": 0.06, "largest_move_of_a_host_atom_Å": 0.15, "the_cell's_moment_μB": 1, "moment_on_the_guest_μB": 0.15, "highest_filled_orbital": {"eV": 5.2, "percent_on_the_guest": 9}, "lowest_empty_orbital": {"eV": 6.57, "percent_on_the_guest": 6}}, "-2": {"is_settled": false, "nearest_atoms_Å": {"O": [2.36, 2.36, 2.39, 2.45], "F": [2.5, 2.53, 2.56, 2.56]}, "guest_off_its_site_Å": 0.11, "largest_move_of_a_host_atom_Å": 0.19, "the_cell's_moment_μB": 0, "highest_filled_orbital": {"eV": 5.16, "percent_on_the_guest": 9}, "lowest_empty_orbital": {"eV": 6.79, "percent_on_the_guest": 3}}}}, "DD-RSH-CAM": {"moments_and_shares": "Hirshfeld's and Voronoi's, in our DFT code", "nearest_atoms_of_the_replaced_atom_Å": {"O": [2.26, 2.26, 2.26, 2.26], "F": [2.43, 2.43, 2.43, 2.43]}, "by_charge": {"+3": {"is_settled": false, "nearest_atoms_Å": {"F": [2.3, 2.31, 2.46, 2.48], "O": [2.31, 2.33, 2.41, 2.42]}, "guest_off_its_site_Å": 0.47, "largest_move_of_a_host_atom_Å": 0.76, "the_cell's_moment_μB": 1, "moment_on_the_guest_μB": 0.0, "highest_filled_orbital": {"eV": -0.06, "percent_on_the_guest": 0}, "lowest_empty_orbital": {"eV": 4.73, "percent_on_the_guest": 0}}, "+2": {"is_settled": false, "nearest_atoms_Å": {"O": [2.33, 2.34, 2.34, 2.36], "F": [2.35, 2.36, 2.49, 2.49]}, "guest_off_its_site_Å": 0.37, "largest_move_of_a_host_atom_Å": 0.72, "the_cell's_moment_μB": 0, "highest_filled_orbital": {"eV": 0.02, "percent_on_the_guest": 1}, "lowest_empty_orbital": {"eV": 8.43, "percent_on_the_guest": 2}}, "0": {"is_settled": false, "no_atom_moved_in_this_functional": true, "nearest_atoms_Å": {"O": [2.36, 2.36, 2.36, 2.37], "F": [2.48, 2.49, 2.5, 2.5]}, "guest_off_its_site_Å": 0.05, "largest_move_of_a_host_atom_Å": 0.1, "the_cell's_moment_μB": 0, "highest_filled_orbital": {"eV": 0.0, "percent_on_the_guest": 1}, "lowest_empty_orbital": {"eV": 8.56, "percent_on_the_guest": 4}}, "-1": {"is_settled": false, "nearest_atoms_Å": {"O": [2.37, 2.37, 2.38, 2.42], "F": [2.51, 2.52, 2.54, 2.54]}, "guest_off_its_site_Å": 0.07, "largest_move_of_a_host_atom_Å": 0.15, "the_cell's_moment_μB": 1, "moment_on_the_guest_μB": 0.16, "highest_filled_orbital": {"eV": 5.79, "percent_on_the_guest": 10}, "lowest_empty_orbital": {"eV": 8.39, "percent_on_the_guest": 7}}, "-2": {"is_settled": false, "nearest_atoms_Å": {"O": [2.37, 2.38, 2.39, 2.46], "F": [2.51, 2.54, 2.56, 2.57]}, "guest_off_its_site_Å": 0.11, "largest_move_of_a_host_atom_Å": 0.2, "the_cell's_moment_μB": 0, "highest_filled_orbital": {"eV": 5.86, "percent_on_the_guest": 10}, "lowest_empty_orbital": {"eV": 8.69, "percent_on_the_guest": 3}}}}}, "structure": {"host": {"relaxed_in": "r²SCAN", "relaxed_by": "our DFT code", "cell": {"a": 3.796, "c": 18.899}, "sites": [["Y", "6c", 0, 0, 0.2415], ["O", "6c", 0, 0, 0.1213], ["F", "6c", 0, 0, 0.3695]], "starting_structure": "a measured one from the Crystallography Open Database"}, "defect_in_r²SCAN": {"supercell_vectors_Å": [[7.592, -6.575, 0.0], [-7.592, -2.192, 6.3], [-1.898, -7.671, -6.3]], "the_16_nearest_atoms_from_the_guest_by_charge_Å": {"+3, not settled": [["O", 1.71, 1.23, -0.95], ["F", 1.87, -1.06, 0.86], ["F", -0.2, 0.14, 2.31], ["O", -0.19, -2.12, -0.93], ["O", -0.74, 0.43, -2.25], ["O", -1.71, 1.01, -1.4], ["F", -2.2, -0.88, 0.71], ["F", -0.35, 2.35, 0.7], ["Y", 3.63, 0.18, -0.34], ["Y", 1.73, -3.22, -0.37], ["Y", 1.73, -0.95, 3.22], ["Y", -2.16, -3.15, -0.32], ["Y", 1.66, 3.45, -0.36], ["Y", -2.1, -0.97, 3.15], ["Y", -0.27, -2.24, -3.2], ["Y", 1.8, 1.37, -3.2]], "+1, not settled": [["O", -1.94, 1.12, -0.61], ["O", 0.02, -2.27, -0.6], ["O", 0.03, -0.03, -2.37], ["O", 1.98, 1.28, -0.72], ["F", 0.02, -0.01, 2.48], ["F", -1.95, -1.14, 1.06], ["F", 0.04, 2.26, 1.07], ["F", 1.99, -1.12, 1.04], ["Y", -1.89, 1.08, -2.89], ["Y", 0.01, -2.24, -2.86], ["Y", 1.93, 0.99, -3.0], ["Y", -3.79, -0.01, -0.04], ["Y", -1.89, 3.3, -0.03], ["Y", -1.89, -3.32, -0.03], ["Y", 1.93, -3.33, -0.03], ["Y", 3.87, -0.01, -0.04]], "0, not settled": [["O", -1.97, 1.14, -0.63], ["O", 0.0, -2.28, -0.63], ["O", 1.97, 1.14, -0.63], ["O", 0.0, 0.0, -2.38], ["F", 0.0, 0.0, 2.47], ["F", 1.97, -1.13, 1.03], ["F", -1.97, -1.13, 1.03], ["F", 0.0, 2.27, 1.04], ["Y", -1.91, 1.1, -2.9], ["Y", 0.0, -2.21, -2.9], ["Y", 1.91, 1.11, -2.9], ["Y", 3.82, 0.0, -0.05], ["Y", -3.82, 0.0, -0.06], ["Y", -1.91, -3.31, -0.05], ["Y", 1.91, -3.31, -0.05], ["Y", -1.91, 3.31, -0.06]], "-1, not settled": [["O", -2.06, 1.03, -0.54], ["O", 2.06, 1.04, -0.54], ["O", 0.0, -0.16, -2.38], ["O", 0.0, -2.35, -0.57], ["F", 0.0, 2.22, 1.16], ["F", 0.0, -0.07, 2.52], ["F", 1.96, -1.2, 1.09], ["F", -1.96, -1.2, 1.09], ["Y", -1.86, 1.06, -2.8], ["Y", 1.86, 1.07, -2.8], ["Y", 0.0, -2.31, -2.84], ["Y", -1.86, 3.21, -0.03], ["Y", 1.86, 3.21, -0.03], ["Y", 3.84, -0.09, 0.02], ["Y", -3.85, -0.09, 0.02], ["Y", -1.9, -3.37, 0.02]], "-2, not settled": [["O", 2.09, 0.98, -0.48], ["O", -2.1, 0.98, -0.49], ["O", 0.0, -0.25, -2.38], ["O", 0.0, -2.39, -0.54], ["F", -0.01, 2.19, 1.21], ["F", -0.01, -0.1, 2.53], ["F", 1.95, -1.23, 1.12], ["F", -1.96, -1.24, 1.11], ["Y", 1.81, 1.06, -2.73], ["Y", -1.81, 1.06, -2.74], ["Y", 1.81, 3.15, -0.04], ["Y", -1.81, 3.15, -0.04], ["Y", 0.0, -2.37, -2.82], ["Y", 3.85, -0.15, 0.04], ["Y", -3.87, -0.14, 0.05], ["Y", -1.89, -3.4, 0.06]]}}}, "notes": {"on all the methods": ["Charges from +4 to −2 were calculated, in a supercell of 66 atoms whose images lie 10.0 Å apart. There, at one mean-value k-point, away from Γ, VASP relaxed 82 defect structures with PBEsol, and then, with r²SCAN, the best at each charge that the defect held. A relaxation stops, often at its first step in the second functional, once it is predicted to gain under 4 meV more in the first or 8 meV in the second (16 after its first step), and that gain is counted. One that runs out of steps may have up to 50 meV left. The size correction (after Kumagai and Oba) uses a static permittivity of 11.8 to 12.6 by axis. Of the structures in PBEsol, 52 began from random distortions, at charges of +3, +2, 0, −1 and −2, and 23 of these came to no usable end. Where PBEsol left other forms near the best there, the lowest few were relaxed in r²SCAN too. That stage found no clearly lower state that is counted.", "An electron that might trap itself beside it wasn't sought.", "This La has its usual valence at a charge of 0, so at −2 the last electrons may be trapped on the host's atoms beside it.", "Only the nearest neighbours are listed, so longer bonds may be left out.", "Every value leaves out spin–orbit coupling, which in r²SCAN hardly changes the host's gap.", "The host was relaxed with its symmetry kept. On a coarser k-mesh that both codes took, VASP's gap with the supercell's PAW files differs from our DFT code's in HSE06 by −0.002 eV (+0.0%), and in DD-RSH-CAM by +0.013 eV (+0.2%).", "DD-RSH-CAM's share of exact exchange comes from the electronic permittivity in r²SCAN, and wasn't made self-consistent. Fitted to the screening in the random-phase approximation on r²SCAN's bands, its inverse range is 1.47 Å⁻¹.", "The search can still miss a lower structure. In 91 settled defects of a random sample, twelve further random starting structures at each charge that they held lowered the least energy at some Fermi level by over 0.1 eV in 11, in r²SCAN's first supercell. The median of those falls was 0.4 eV (17% of the gap), and the largest 1.9 eV. Counting unstable charges too, 27 of 424 states fell by over 0.1 eV. This record's values include no such further random structures.", "To scale any error here, 0.1 eV is 1.5% of this crystal's gap in HSE06. The tests and other runs of ours that the methods' notes cite mostly used earlier builds of the programs."], "on r²SCAN": ["Aligned by the mean electrostatic potential, HSE06's valence-band top lies 0.74 eV below r²SCAN's, and its conduction-band bottom 0.39 eV above r²SCAN's, whose gap is 5.50 eV with the supercell's settings. Unless it is said below, a deep level stays put while those edges move, so its depth changes by that edge's shift.", "With r²SCAN, VASP also relaxed the states that are stable or nearly so in a larger supercell, of 132 atoms whose images lie 12.8 Å apart, and corrected them likewise. That changed their energies by +0.20 eV at +3, +0.10 eV at +2, +0.02 eV at +1 with the hole trapped, −0.01 eV at 0, 0.00 eV at −1 and +0.03 eV at −2. The results include those changes, while the structures and the relaxation that follows a capture are the first cell's. Any other charge takes the change of the nearest one that was repeated without a trapped carrier. Counting from the valence-band top, the first cell alone gave (+3/+1) unsettled at 0.16 eV; (+1/0) at 1.01 eV; (0/−1) at 6.06 eV; (−1/−2) at 6.23 eV. Not all of that is settled.", "At a charge of 0, it has 4 O at 2.37 Å and 4 F at 2.47 to 2.50 Å, where Y had 4 O at 2.26 Å and 4 F at 2.43 Å. At a charge of −1, with one unpaired electron and 65% of the atoms' spin on one La and five Y, it has 4 O at 2.36 to 2.42 Å and 4 F at 2.50 to 2.55 Å, where Y had 4 O at 2.26 Å and 4 F at 2.43 Å. At a charge of −2, it has 4 O at 2.36 to 2.45 Å and 4 F at 2.50 to 2.57 Å, where Y had 4 O at 2.26 Å and 4 F at 2.43 Å. At a charge of +3, with one unpaired electron and 69% of the atoms' spin on two O, it has 4 O at 2.31 to 2.43 Å and 4 F at 2.32 to 2.48 Å, where Y had 4 O at 2.26 Å and 4 F at 2.43 Å, and lies 0.4 Å off the site, and two O have formed a bond of 1.41 Å. At a charge of +1 the defect has the localised hole. It is shared by two O, which close from 2.75 to 2.40 Å and hold 48% and 31% of its orbital.", "The following capture's numbers are only for information, and aren't settled, since the energy of one of its two charges isn't. At a charge of +1 the defect can capture an electron from the conduction-band bottom, which frees 5.65 eV. The atoms then move, by 2.7 amu^½ Å in mass-weighted distance, and give 1.52 eV to phonons, so the emission peaks at 4.13 eV. Of that relaxation, 0.43 eV is the correction for the cell's size, mostly for the ions' polarisation beyond it. The motion and its forces are only those within the cell. By the forces that set off that motion, the phonons' mean energy is 51 meV, and so the Huang–Rhys factor is 30. That makes the band 0.65 eV wide at half its height in the cold, and 0.75 eV at 300 K. The two states' parabolas cross 2.8 eV up, which is the classical barrier to capture without light. Any error in HSE06's gap passes into these energies.", "Where La has a partly filled d or f shell, its levels are less sure, since r²SCAN misplaces such a shell.", "At a charge of −2, but for the move of the conduction-band bottom to HSE06's, electrons are bound hardly more deeply than in the perfect crystal, if at all, and may lie on the host. So that charge isn't counted. The closed shell at a charge of +2 came out unstable beside a stable open one, from whose structure it may not have been started. So a lower form or spin of it may have been missed, and its energy and levels aren't settled. At a charge of +3, some of the holes are in a bond between the host's own O atoms. In r²SCAN the lowest such bond that we found in the perfect crystal, calculated likewise, has its own level (+2/0) 0.69 eV above the valence-band top. The defect's state in r²SCAN lies 1.25 eV higher than it would with such holes in such bonds far away, so they are taken as the host's, and that method counts no charge from +3 up. A hole traps itself beside it by 0.98 eV, and in the perfect crystal by 0.97 eV, so the defect hardly binds it, and the energy and levels at a charge of +1 aren't counted. Whether a charge more positive than +2 is stable isn't known, since that turns on an energy that this method can't give. Whether a charge more negative than −1 is stable isn't known, since that turns on an energy that this method can't give.", "These numbers aren't settled, and are only for information. The charges that came out stable are +3, +1, 0, −1 and −2. With the Fermi level at the valence-band top, the formation energy came out at −0.78 eV at a charge of +3, −0.58 eV at +2, −0.64 eV at +1 and 12.68 eV at −2. A localised carrier's energy is from an orbital of the distorted cell without it, and moves with its band edge from r²SCAN to HSE06. Counted from the valence-band top, the runs put the level (+3/+1) at 0.07 eV, the level (+1/0) at 0.98 eV and the level (−1/−2) at 6.26 eV.", "F₂ and O₂ are taken as no richer than at 1000 K and 1 bar, and all else is at 0 K. With the Fermi level less than 0.22 eV below the conduction-band bottom its energy is below zero, so it would form until it had pushed the Fermi level back.", "By this method, the last electron at a charge of −1 is bound hardly more deeply, if at all, than one that traps itself in the perfect crystal, which gains perhaps 0.66 eV with its self-interaction avoided. So it may belong or pass to the host, and that charge may not be stable. Its structure at a charge of +2 isn't described here, and may differ by bonds that are broken or made. HSE06 often makes so wide a gap too narrow, by a few tenths of an eV or, in the widest, by over 2 eV, so levels may lie further from one edge or both than is given, and one just inside the true gap may be missed. The edges' error also passes into the formation energies of charged states, and of those with a shallow or localised carrier.", "The chemical potentials rest on energies at 0 K in r²SCAN, by our DFT code, of the elements, the host and any competing phases, each relaxed within its symmetry and searched for lower magnetic states in small cells. Those phases were picked from lists of known and predicted crystals by earlier calculations and learned potentials' estimates, so one may have been missed. Unmeasured cells that seem to be only the host with a little of the guest weren't counted.", "The formation energy depends only on the difference between the two chemical potentials, and other pairs may give the same."], "on HSE06": ["Our DFT code then relaxed the perfect cell and six of the defect's structures in HSE06, on the same lattice. The perfect cell's atoms moved by up to 0.01 Å, which gained 0.02 eV, and the defect's structures were given the same moves beforehand. The valence-band top and the gap of 6.64 eV are HSE06's by our DFT code for the crystal's own cell, whose atoms were relaxed likewise, but on a k-mesh and with its symmetry kept. That hardly changed the gap.", "The study in r²SCAN has these doubts. At a charge of −2, but for the move of the conduction-band bottom to HSE06's, electrons are bound hardly more deeply than in the perfect crystal, if at all, and may lie on the host. So that charge isn't counted. The closed shell at a charge of +2 came out unstable beside a stable open one, from whose structure it may not have been started. So a lower form or spin of it may have been missed, and its energy and levels aren't settled. At a charge of +3, some of the holes are in a bond between the host's own O atoms. In r²SCAN the lowest such bond that we found in the perfect crystal, calculated likewise, has its own level (+2/0) 0.69 eV above the valence-band top. The defect's state in r²SCAN lies 1.25 eV higher than it would with such holes in such bonds far away, so they are taken as the host's, and that method counts no charge from +3 up. A hole traps itself beside it by 0.98 eV, and in the perfect crystal by 0.97 eV, so the defect hardly binds it, and the energy and levels at a charge of +1 aren't counted. Whether a charge more positive than +2 is stable isn't known, since that turns on an energy that this method can't give. Whether a charge more negative than −1 is stable isn't known, since that turns on an energy that this method can't give. The hybrid started only from its structures, so a level beside a charge of +2, +1 and −2 isn't settled here either.", "At a charge of +2, some of the holes are in a bond between the host's own O atoms. In HSE06 the lowest such bond that we found in the perfect crystal, calculated likewise, has its own level (+2/0) 0.91 eV above the valence-band top. The defect's state in HSE06 lies 0.46 eV higher than it would with such holes in such bonds far away, so they are taken as the host's, and that method counts no charge from +2 up. Whether a charge more positive than 0 is stable isn't known.", "At each structure's end our DFT code searched for a lower electronic state, with the net spin free. The atoms were held in that search, so it can miss a state that is lower only once they have moved. For the states that count it found none more than 0.03 eV lower.", "With r²SCAN, VASP also relaxed the states that are stable or nearly so in a larger supercell, of 132 atoms whose images lie 12.8 Å apart, and corrected them likewise. That changed their energies by +0.20 eV at +3, +0.10 eV at +2, +0.02 eV at +1, −0.01 eV at 0, 0.00 eV at −1 and +0.03 eV at −2. HSE06 wasn't run in that cell, and its energies at those charges are given the same changes. Any other charge takes the change of the nearest one that was repeated without a trapped carrier. Where its own hole is spread and not trapped, that state takes the change of the one without it.", "As the Fermi level rises through the gap, the defect's charge seems to go from +3 to +2, then 0, then −1, then −2. (+3/+2) isn't settled, and came out 0.30 eV above the valence-band top and 6.34 eV below the conduction-band bottom. (+2/0) isn't settled, and came out 0.68 eV above the valence-band top and 5.96 eV below the conduction-band bottom. It takes more than one electron at once (negative U), and there the charge +1 lies 0.17 eV higher. (0/−1) lies 6.15 eV above the valence-band top and 0.49 eV below the conduction-band bottom. (−1/−2) isn't settled, and came out 6.27 eV above the valence-band top and 0.37 eV below the conduction-band bottom.", "Counting from the valence-band top, the study from r²SCAN's energies, in the same gap, has (+3/+1) unsettled at 0.07 eV; (+1/0) at 0.98 eV; (0/−1) at 6.08 eV; (−1/−2) at 6.26 eV. That study's energy at a charge of +1 isn't plain r²SCAN's, whose self-interaction tends to spread a carrier. The trapped hole's energy is taken from its orbital, as calculated in the same structure without that carrier. Not all of that study's levels are settled.", "At a charge of 0, it has 4 O at 2.36 Å and 4 F at 2.49 Å, where Y had 4 O at 2.26 Å and 4 F at 2.43 Å. At a charge of −1, with one unpaired electron and 67% of the atoms' spin on one La and five Y, it has 4 O at 2.36 to 2.41 Å and 4 F at 2.50 to 2.53 Å, where Y had 4 O at 2.26 Å and 4 F at 2.43 Å. At a charge of +2, it has 4 O at 2.34 Å and 4 F at 2.35 to 2.48 Å, where Y had 4 O at 2.26 Å and 4 F at 2.43 Å, and lies 0.4 Å off the site, and two O have formed a bond of 1.51 Å. At a charge of −2, it has 4 O at 2.36 to 2.45 Å and 4 F at 2.50 to 2.56 Å, where Y had 4 O at 2.26 Å and 4 F at 2.43 Å. At a charge of +3, with one unpaired electron and 90% of the atoms' spin on two O, it has 4 O at 2.30 to 2.42 Å and 4 F at 2.30 to 2.47 Å, where Y had 4 O at 2.26 Å and 4 F at 2.43 Å, and lies 0.5 Å off the site, and 2 O atoms have moved 0.7 to 0.8 Å off their sites, and two O have formed a bond of 1.31 Å.", "The defect's own relaxation in HSE06 gained 0.18 eV at +3, 0.03 eV at +2, 0.01 eV at +1, 0.00 eV at 0, 0.00 eV at −1 and 0.01 eV at −2. With self-interaction taken out, the study in r²SCAN traps a hole 0.98 eV from the valence-band top, at a charge of +1. Methods can differ by half an eV or more on such a carrier, even on one structure.", "The following capture's numbers are only for information, and aren't settled, since one of its two states isn't counted as stable. At a charge of +2 the defect can capture an electron from the conduction-band bottom, which frees 5.79 eV. The atoms then move, by 9.0 amu^½ Å in mass-weighted distance, and give 4.99 eV to phonons, so the emission peaks at 0.80 eV. Of that relaxation, 0.43 eV is the correction for the cell's size, mostly for the ions' polarisation beyond it. The motion and its forces are only those within the cell. By the forces that set off that motion, the phonons' mean energy is 77 meV, and so the Huang–Rhys factor is 65. That makes the band 1.46 eV wide at half its height in the cold, and 1.53 eV at 300 K. The two states' parabolas cross 0.03 eV up, which is the classical barrier to capture without light. Any error in HSE06's gap passes into these energies. This capture is at the level (+2/+1), 0.85 eV above the valence-band top and 5.79 eV below the conduction-band bottom. That isn't among the levels above, since the state at a charge of +1 misses being stable by 0.17 eV where it comes nearest. In that state, with one unpaired electron and 92% of the atoms' spin on two O, it has 4 O at 2.32 to 2.48 Å and 4 F at 2.48 to 2.51 Å, where Y had 4 O at 2.26 Å and 4 F at 2.43 Å.", "Where La has a partly filled d or f shell, its levels are less sure, since its starting structures and spins come from semilocal functionals, and a hybrid too can misplace such a shell. That near the valence-band top, and at so high a charge, (+3/+2) may not lie in the gap at all, given the error of the correction for the cell's size.", "In the study in r²SCAN, the last electron at a charge of −1 is bound hardly more deeply, if at all, than one that traps itself in the perfect crystal, which gains perhaps 0.66 eV with its self-interaction avoided. So it may belong or pass to the host, and that charge may not be stable. HSE06 often makes so wide a gap too narrow, by a few tenths of an eV or, in the widest, by over 2 eV, so levels may lie further from one edge or both than is given, and one just inside the true gap may be missed.", "The search can miss holes that are trapped on separate anions, and the hybrid was given a further start for them only where its notes say so, on one choice of atoms. So a state with several holes may lie lower than any here, by some tenths of an eV or more, which would move or add levels on the valence band's side.", "This La has no valence electron left to give once the defect's charge is 0, so at +2 the further holes are on the host's atoms."], "on DD-RSH-CAM": ["Our DFT code then relaxed the perfect cell and six of the defect's structures in DD-RSH-CAM, on the same lattice. The perfect cell's atoms moved by up to 0.01 Å, which gained 0.02 eV, and the defect's structures were given the same moves beforehand. The valence-band top and the gap of 8.52 eV are DD-RSH-CAM's by our DFT code for the crystal's own cell, whose atoms were relaxed likewise, but on a k-mesh and with its symmetry kept. That hardly changed the gap. DD-RSH-CAM's share of exact exchange falls from 100% at short range to 31% at long range, which is the inverse of the crystal's electronic permittivity, and is half way between at 0.3 Å.", "The study in r²SCAN has these doubts. At a charge of −2, but for the move of the conduction-band bottom to HSE06's, electrons are bound hardly more deeply than in the perfect crystal, if at all, and may lie on the host. So that charge isn't counted. The closed shell at a charge of +2 came out unstable beside a stable open one, from whose structure it may not have been started. So a lower form or spin of it may have been missed, and its energy and levels aren't settled. At a charge of +3, some of the holes are in a bond between the host's own O atoms. In r²SCAN the lowest such bond that we found in the perfect crystal, calculated likewise, has its own level (+2/0) 0.69 eV above the valence-band top. The defect's state in r²SCAN lies 1.25 eV higher than it would with such holes in such bonds far away, so they are taken as the host's, and that method counts no charge from +3 up. A hole traps itself beside it by 0.98 eV, and in the perfect crystal by 0.97 eV, so the defect hardly binds it, and the energy and levels at a charge of +1 aren't counted. Whether a charge more positive than +2 is stable isn't known, since that turns on an energy that this method can't give. Whether a charge more negative than −1 is stable isn't known, since that turns on an energy that this method can't give. The hybrid started only from its structures, so a level beside a charge of +2, +1 and −2 isn't settled here either.", "At a charge of +2, some of the holes are in a bond between the host's own O atoms. In DD-RSH-CAM the lowest such bond that we found in the perfect crystal, calculated likewise, has its own level (+2/0) 2.20 eV above the valence-band top. The defect's state in DD-RSH-CAM lies 0.54 eV higher than it would with such holes in such bonds far away, so they are taken as the host's, and that method counts no charge from +2 up. Whether a charge more positive than 0 is stable isn't known.", "At each structure's end our DFT code searched for a lower electronic state, with the net spin free. The atoms were held in that search, so it can miss a state that is lower only once they have moved. For the states that count it found none more than 0.03 eV lower.", "With r²SCAN, VASP also relaxed the states that are stable or nearly so in a larger supercell, of 132 atoms whose images lie 12.8 Å apart, and corrected them likewise. That changed their energies by +0.20 eV at +3, +0.10 eV at +2, +0.02 eV at +1, −0.01 eV at 0, 0.00 eV at −1 and +0.03 eV at −2. DD-RSH-CAM wasn't run in that cell, and its energies at those charges are given the same changes. Any other charge takes the change of the nearest one that was repeated without a trapped carrier. Where its own hole is spread and not trapped, that state takes the change of the one without it.", "As the Fermi level rises through the gap, the defect's charge seems to go from +3 to +2, then 0, then −1, then −2. (+3/+2) isn't settled, and came out 1.65 eV above the valence-band top and 6.88 eV below the conduction-band bottom. (+2/0) isn't settled, and came out 1.93 eV above the valence-band top and 6.59 eV below the conduction-band bottom. It takes more than one electron at once (negative U), and there the charge +1 lies 0.11 eV higher. (0/−1) lies 7.42 eV above the valence-band top and 1.10 eV below the conduction-band bottom. (−1/−2) isn't settled, and came out 7.58 eV above the valence-band top and 0.94 eV below the conduction-band bottom.", "Counting from the valence-band top, the study from r²SCAN's energies, in HSE06's gap of 6.6 eV, has (+3/+1) unsettled at 0.07 eV; (+1/0) at 0.98 eV; (0/−1) at 6.08 eV; (−1/−2) at 6.26 eV. That puts (+1/0) 5.65 eV, (0/−1) 0.56 eV and (−1/−2) 0.38 eV below HSE06's conduction-band bottom. That study's energy at a charge of +1 isn't plain r²SCAN's, whose self-interaction tends to spread a carrier. The trapped hole's energy is taken from its orbital, as calculated in the same structure without that carrier. Not all of that study's levels are settled.", "At a charge of 0, it has 4 O at 2.36 Å and 4 F at 2.49 Å, where Y had 4 O at 2.26 Å and 4 F at 2.43 Å. At a charge of −1, with one unpaired electron and 67% of the atoms' spin on one La and five Y, it has 4 O at 2.37 to 2.42 Å and 4 F at 2.51 to 2.54 Å, where Y had 4 O at 2.26 Å and 4 F at 2.43 Å. At a charge of +2, it has 4 O at 2.33 to 2.36 Å and 4 F at 2.35 to 2.49 Å, where Y had 4 O at 2.26 Å and 4 F at 2.43 Å, and lies 0.4 Å off the site, and 2 O atoms have moved 0.6 to 0.7 Å off their sites, and two O have formed a bond of 1.47 Å. At a charge of −2, it has 4 O at 2.37 to 2.46 Å and 4 F at 2.51 to 2.57 Å, where Y had 4 O at 2.26 Å and 4 F at 2.43 Å. At a charge of +3, with one unpaired electron and 94% of the atoms' spin on two O, it has 4 F at 2.30 to 2.48 Å and 4 O at 2.31 to 2.42 Å, where Y had 4 O at 2.26 Å and 4 F at 2.43 Å, and lies 0.5 Å off the site, and 2 O atoms have moved 0.7 to 0.8 Å off their sites, and two O have formed a bond of 1.28 Å.", "The defect's own relaxation in DD-RSH-CAM gained 0.36 eV at +3, 0.08 eV at +2, 0.07 eV at +1, 0.00 eV at 0, 0.01 eV at −1 and 0.02 eV at −2. With self-interaction taken out, the study in r²SCAN traps a hole 0.98 eV from the valence-band top, at a charge of +1. Methods can differ by half an eV or more on such a carrier, even on one structure.", "The following capture's numbers are only for information, and aren't settled, since one of its two states isn't counted as stable. At a charge of +2 the defect can capture an electron from the conduction-band bottom, which frees 6.48 eV. The atoms then move, by 9.0 amu^½ Å in mass-weighted distance, and give 5.57 eV to phonons, so the emission peaks at 0.91 eV. Of that relaxation, 0.44 eV is the correction for the cell's size, mostly for the ions' polarisation beyond it. The motion and its forces are only those within the cell. By the forces that set off that motion, the phonons' mean energy is 76 meV, and so the Huang–Rhys factor is 73. That makes the band 1.53 eV wide at half its height in the cold, and 1.61 eV at 300 K. The two states' parabolas cross 0.04 eV up, which is the classical barrier to capture without light. Any error in DD-RSH-CAM's gap passes into these energies. This capture is at the level (+2/+1), 2.04 eV above the valence-band top and 6.48 eV below the conduction-band bottom. That isn't among the levels above, since the state at a charge of +1 misses being stable by 0.11 eV where it comes nearest. In that state, with one unpaired electron and 75% of the atoms' spin on one O, it has 4 O at 2.34 to 2.45 Å and 4 F at 2.51 Å, where Y had 4 O at 2.26 Å and 4 F at 2.43 Å.", "Where La has a partly filled d or f shell, its levels are less sure, since its starting structures and spins come from semilocal functionals, and a hybrid too can misplace such a shell.", "In the study in r²SCAN, the last electron at a charge of −1 is bound hardly more deeply, if at all, than one that traps itself in the perfect crystal, which gains perhaps 0.66 eV with its self-interaction avoided. So it may belong or pass to the host, and that charge may not be stable. In our tests on oxides of Zn, Cd or main-group metals, DD-RSH-CAM's gap was usually wider than the measured one, in nine of them by 0.7 eV on average. So this gap may be too wide, and levels may lie nearer one edge or both than is given.", "The search can miss holes that are trapped on separate anions, and the hybrid was given a further start for them only where its notes say so, on one choice of atoms. So a state with several holes may lie lower than any here, by some tenths of an eV or more, which would move or add levels on the valence band's side.", "This La has no valence electron left to give once the defect's charge is 0, so at +2 the further holes are on the host's atoms."]}, "run_times": ["HSE06 single point, with a search for lower states, in our DFT code, 2 runs (66 atoms): 251 to 343 s each on 8 vCPUs (AMD EPYC).", "HSE06 relaxation, with a search for lower states, in our DFT code, 8 runs (66 atoms): 174 to 2,009 s each on 8 vCPUs (AMD EPYC, Intel Xeon).", "HSE06 band edges of the host in our DFT code (6 atoms): 12 s on 16 vCPUs (AMD EPYC).", "HSE06 relaxation of the host's own cell in our DFT code (6 atoms): 43 s on 8 vCPUs (AMD EPYC).", "HSE06 band edges of the host in our DFT code (6 atoms): 22 s on 8 vCPUs (AMD EPYC).", "DD-RSH-CAM single point, with a search for lower states, in our DFT code, 2 runs (66 atoms): 415 to 2,208 s each on 8 vCPUs (AMD EPYC, Intel Xeon).", "DD-RSH-CAM relaxation, with a search for lower states, in our DFT code, 8 runs (66 atoms): 368 to 3,527 s each on 8 vCPUs (AMD EPYC, Intel Xeon).", "DD-RSH-CAM band edges of the host in our DFT code (6 atoms): 27 s on 16 vCPUs (AMD EPYC).", "DD-RSH-CAM relaxation of the host's own cell in our DFT code (6 atoms): 59 s on 8 vCPUs (AMD EPYC).", "DD-RSH-CAM band edges of the host in our DFT code (6 atoms): 104 s on 8 vCPUs (Intel Xeon).", "HSE06 single point of a reference in our DFT code, 2 runs (2 to 4 atoms): 32 to 67 s each on 8 vCPUs (AMD EPYC).", "r²SCAN single point, with a search for lower states, in our DFT code, 6 runs (66 atoms): 31 to 117 s each on 8 vCPUs (AMD EPYC).", "r²SCAN single point of a reference in our DFT code, 2 runs (2 to 4 atoms): 7 to 20 s each on 8 vCPUs (AMD EPYC, Intel Xeon).", "G₀W₀ of the host in our DFT code (6 atoms): 42 s on 16 vCPUs (AMD EPYC).", "G₀W₀ of a doped supercell in our DFT code (66 atoms): 78 s on 16 vCPUs (Intel Xeon)."]}